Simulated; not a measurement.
{"property": "capture of carriers at a defect's level", "host": "wurtzite GaN", "formula": "GaN", "space_group": "P6_3mc", "defect": "an interstitial W", "symbol": "W_i", "level": "(+4/+3)", "method": "Every value is calculated by DFT, and not measured, in our plane-wave PAW DFT code. Each is under its method's name: the screened hybrid HSE06; DD-r²SCAN, which is r²SCAN with a share of 1/ε∞ = 0.184 of unscreened exact exchange; the middle-range hybrid HISS; or plain r²SCAN, whose gap is too narrow. The cell has 156 sites, on r²SCAN's lattice, with one mean-value k-point and smooth cutoffs centred on 480 eV (HSE06 and HISS) and 510 eV (DD-r²SCAN and r²SCAN). Each charge's start came from a search of many sites, shapes and spins in r²SCAN and HSE06. HSE06 relaxed those starts. To find two states that a downhill path joins, one charge's structure is then given the other charge and relaxed. Each method relaxed both states at those spins, and followed each along the line through the minima, with closed shells kept unpolarised. Lower electronic states were searched for at both minima's structures, and not at the other points. The points take a looser SCF tolerance than the default, which moved a test's energy by under 0.2 meV. Where the carrier leaves its orbital on the defect, the difference of the two curves is extended as a straight line. Levels have Kumagai and Oba's correction (Phys. Rev. B 89, 195205), and count from that method's own band edges. The ions beyond the cell are added, as a second vibration that a point charge displaces, to the relaxation energies, Huang–Rhys factors, light, barriers and cross-sections. Cross-sections follow Alkauskas, Yan and Van de Walle (Phys. Rev. B 90, 075202), on each method's anharmonic curves. All take HSE06's electron–phonon coupling with the bands within 26 meV of the edge, uncorrected for the cell's charge, and a point charge's Sommerfeld factor at HSE06's harmonic mean mass. That analysis is by our own code. There is no spin–orbit coupling, dispersion term, vibrational entropy or narrowing of the gap by vibrations.", "lab_check": {"result": "This kind missed most of the marks that were set before it was compared with measurements. Only its levels passed. The figures are HSE06's, mostly for Si, Ge and GaN, and no gate oxide or silicon nitride was checked.", "levels": "Passed in HSE06 and DD-r²SCAN, and missed in the other two. 55 of 57 were found, and missed by 0.13 eV on average (10% of the gap), and by up to 0.67. DD-r²SCAN's missed by 0.13, HISS's by 0.18 and r²SCAN's by 0.28. Differences within a host missed by 0.14 eV, which is 90% of their mean size, though those over 0.2 eV had the right sign in 93% of pairs. The only three in oxides (Ga₂O₃ and ZnO) were all about 0.4 eV too shallow (34 to 71% of their depth). HSE06's gaps of GaN and AlN are 8% too narrow, and the other hybrids' 5 to 16% too wide. Oxides' gaps may be further off.", "relaxation_energies": "Missed. 20 were too large by 0.17 eV on average (53% of the measured mean), as an offset and not a factor, and the other hybrids' were larger still. In GaN about 0.07 eV of that comes from how the measured ones are defined. Changes within a host were good to 28%, and those over 0.1 eV had the right sign in 96% of pairs. Ten phonon energies were 37% too low, largely as they leave out the ions beyond the cell.", "light": "Missed. All 16 energies were too low, by 0.45 eV on average (17%; DD-r²SCAN's missed by 12% and HISS's by 11%) and by up to 1.3 in ZnO, though changes over 0.2 eV within a host all had the right sign. Ten widths in GaN were within 11% on average, but their order was unreliable.", "cross_sections": "Missed badly. 30 of 44 got a value. The 16 that release under three times their relaxation energy were off by a median factor of 10, and by up to 10⁵. The other 14 were off by a median factor of about 6,000, and by up to 10¹⁰ or more, nearly all too low, as were all 7 at attractive centres.", "barriers": "Missed. The cross-sections' own had a value for only 11, which missed by 0.02 eV on average, or as much as their size. Of the 16 classical barriers on the curves, 8 were under 0.1 eV, and the rest were 0.12 to 2.3 eV. So a high barrier or a small cross-section here doesn't show that the real capture is slow."}, "known_error": "A random sample, of 69 levels of 25 defects, was repeated in HSE06 in a cell about twice as large, at one k-point. In gaps over 2 eV the levels moved by 0.3% of the gap on average, the relaxation energies by 1.5% of their mean and the barriers by 5% of theirs. In narrower gaps those were 1.3%, 7% and 27%, the last mostly in a few cases. Cross-sections typically moved under twofold, but at worst by over 10⁵ (in Ge). By the later, fuller set of those repeats, about one in nine distances between the minima, and one in seven Huang–Rhys factors, moved by 10% or more. Searching 26 crossings in all coordinates changed their barriers by about 20% of their mean, and lowered 5 by over 0.1 eV. In a small cell, VASP's HSE06 repeated 172 sums of the two relaxation energies to 0.3% of their mean in the wider gaps, and to 0.5% in the narrower. In one more it ended in another electronic state, and was 55% higher. A barrier that rests on an extended curve is rough. Searching 47 defects again, with three times the random moves, found a state that was over 0.1 eV lower at 5 of their 154 stable charges (3%), all in oxides.", "definitions": "Q is the mass-weighted distance along the straight line from the higher charge's minimum (x = 0) to the lower's (x = 1). A charge's relaxation energy is its energy at the other's structure above its own minimum. Its phonon energy is from the cell's curvature along Q about that minimum, and its Huang–Rhys factor counts the phonons in its relaxation. A barrier on the curves is the least classical energy at which the two states meet, with the carrier at its band's edge. Tunnelling or a crossing off the line can make a real activation energy far lower, and a repulsive centre's field adds to it. Marcus's is (released − λ)²/4λ, for the mean relaxation energy λ, where the two are within twofold. A capture is inverted if it releases more than the final charge's relaxation energy. Light's energies are vertical ones, between the level and that band's edge. They're given where they lie in the gap and both charges keep the carrier on the defect, and don't show that it glows. A width is at half height, for a Gaussian. It takes one vibration along the line for all those in the cell, and so is narrower than they would give wherever soft and stiff ones both take part. A cross-section is for direct capture by many phonons alone, into one final structure, and is the coefficient over √(3kT/m), with the density-of-states mass. It leaves out capture through excited or hydrogen-like states, other vibrations, Auger capture and light, so a real one can be far larger. The carrier is taken to be in its band, though many oxides trap holes by themselves. A host's atom between the sites, with an empty site beside it, has sometimes just swung aside by about 1 Å, with its bonds whole. A small v is a vacancy.", "notes_with_values_in_HSE06_unless_they_name_another_method": ["Some of these results are doubtful; see the notes after them."], "band_gap_eV": {"HSE06": 3.21, "DD-r²SCAN": 3.69, "HISS": 4.06, "r²SCAN": 2.36}, "level_above_valence_band_eV": {"HSE06": 0.88, "DD-r²SCAN": 1.04, "HISS": 1.17, "r²SCAN": 0.36}, "distance_between_the_minima_u½Å": {"HSE06": 2.6, "DD-r²SCAN": 2.83, "HISS": 3.05, "r²SCAN": 2.7}, "longest_move_of_an_atom_Å": {"HSE06": 0.24, "DD-r²SCAN": 0.26, "HISS": 0.28, "r²SCAN": 0.15}, "part_of_each_relaxation_energy_from_ions_beyond_the_cell_eV": 0.14, "states": [{"charge": 4, "net_spin_μB": 0, "structure_in_HSE06": "One W lies 0.60 Å from a 4-fold site of Ga, with 5 N at 1.92 to 2.53 Å and 1 Ga at 2.43 Å. One Ga lies between the sites, with 3 N at 1.91 to 1.94 Å, 1 W at 2.43 Å and 5 Ga at 2.49 to 2.56 Å. Those two atoms are 2.43 Å apart. Of the host's other atoms, these have drawn apart: N–Ga from 1.95 to 2.64 Å.", "relaxation_energy_eV": {"HSE06": 0.64, "DD-r²SCAN": 0.66, "HISS": 0.75, "r²SCAN": 0.6}, "phonon_energy_meV": {"HSE06": 27, "DD-r²SCAN": 27, "HISS": 27, "r²SCAN": 25}, "Huang_Rhys_factor": {"HSE06": 20.0, "DD-r²SCAN": 21.0, "HISS": 24.0, "r²SCAN": 20.0}}, {"charge": 3, "net_spin_μB": 1, "structure_in_HSE06": "One W lies 0.52 Å from a 4-fold site of Ga, with 5 N at 1.97 to 2.50 Å and 1 Ga at 2.41 Å. One Ga lies between the sites, with 3 N at 1.94 to 1.95 Å, 1 W at 2.41 Å and 5 Ga at 2.48 to 2.56 Å. Those two atoms are 2.41 Å apart.", "relaxation_energy_eV": {"HSE06": 0.69, "DD-r²SCAN": 0.71, "HISS": 0.72, "r²SCAN": 0.61}, "phonon_energy_meV": {"HSE06": 29, "DD-r²SCAN": 28, "HISS": 26, "r²SCAN": 22}, "Huang_Rhys_factor": {"HSE06": 20.0, "DD-r²SCAN": 22.0, "HISS": 24.0, "r²SCAN": 22.0}}], "electron_capture": {"reaction": "W_i(+4) + e⁻ → W_i(+3)", "centre": "attractive", "energy_released_eV": {"HSE06": 2.33, "DD-r²SCAN": 2.65, "HISS": 2.89, "r²SCAN": 2.0}, "barrier_rests_on_an_extended_curve_in": "r²SCAN", "barrier_on_the_curves_eV": {"HISS": "over 2.5"}, "Marcus's_barrier_eV": {"HSE06": 1.05, "DD-r²SCAN": 1.41, "HISS": 1.58, "r²SCAN": 0.8}, "emitted_light_eV": {"HSE06": 1.64, "DD-r²SCAN": 1.94, "HISS": 2.17, "r²SCAN": 1.39}, "its_width_at_0_K_eV": {"HSE06": 0.38, "DD-r²SCAN": 0.37, "HISS": 0.37, "r²SCAN": 0.36}, "absorbed_light_that_frees_the_carrier_eV": {"HSE06": 2.97, "DD-r²SCAN": 3.31, "HISS": 3.64}, "doubts_on_the_cross_section": "In HSE06 the capture releases over three times its relaxation energy, where one vibration gives far too little, and other routes usually take over. The coupling along the line is very weak, as it is where symmetry forbids it, so other vibrations, or a band just past the edge, may carry the capture. An attractive centre often captures much faster through its hydrogen-like states.", "direct_multiphonon_cross_section_at_300_K_cm²": {"HSE06": "under 1e-24", "DD-r²SCAN": "under 1e-24", "HISS": "under 1e-24"}, "in_HSE06": {"coupling_eV_per_u½Å": 0.0006, "coupling_taken_at": "W_i(+3)", "Sommerfeld_factor_at_300_K": 29.0}}, "hole_capture": {"reaction": "W_i(+3) + h⁺ → W_i(+4)", "centre": "repulsive", "energy_released_eV": {"HSE06": 0.88, "DD-r²SCAN": 1.04, "HISS": 1.17, "r²SCAN": 0.36}, "barrier_on_the_curves_eV": {"HSE06": 0.03, "DD-r²SCAN": 0.08, "HISS": 0.08, "r²SCAN": 0.03}, "Marcus's_barrier_eV": {"HSE06": 0.02, "DD-r²SCAN": 0.05, "HISS": 0.06, "r²SCAN": 0.03}, "emitted_light_eV": {"HSE06": 0.24, "DD-r²SCAN": 0.38, "HISS": 0.42}, "absorbed_light_that_frees_the_carrier_eV": {"HSE06": 1.57, "DD-r²SCAN": 1.75, "HISS": 1.89, "r²SCAN": 0.97}, "doubts_on_the_cross_section": "With the coupling at W_i(+3) instead, HSE06 gives under 1e-24 cm². A point charge overstates the repulsion of so heavy or weakly screened a carrier.", "direct_multiphonon_cross_section_at_300_K_cm²": {"HSE06": 4.1e-22, "DD-r²SCAN": 1.6e-22, "HISS": 1.5e-22}, "its_range_among_the_hybrids_in_decades": 0.4, "in_HSE06": {"coupling_eV_per_u½Å": 0.0049, "coupling_taken_at": "W_i(+4)", "Sommerfeld_factor_at_300_K": 1.5e-06, "coefficient_at_300_K_cm³_per_s": 4.1e-15, "cross_section_cm²": {"150 K": 6.1e-24, "450 K": 3e-21}, "its_activation_energy_near_300_K_eV": 0.14}}, "agreement_between_methods": {"the_level_lies": {"in the gap's lower half": "HSE06, DD-r²SCAN, HISS and r²SCAN"}, "the_lower_barrier_on_the_curves_is": {"the hole's": "HSE06, DD-r²SCAN, HISS and r²SCAN"}, "the_electron's_capture_is": {"inverted": "HSE06, DD-r²SCAN, HISS and r²SCAN"}, "the_hole's_capture_is": {"inverted": "HSE06, DD-r²SCAN and HISS", "not inverted": "r²SCAN"}, "range_of_λ_among_the_hybrids_as_percent_of_its_mean": 10}, "atoms_in_HSE06": {"orbital_that_takes_the_carrier": "By Löwdin's projections at x = 0.5 and one k-point, which can make like atoms differ, it has 70% on W1 (mostly d), 6% on N2 (mostly p) and 6% on N3 (mostly p), and 1% on the half of the atoms that is furthest from the defect.", "bonds_and_near_distances_that_change_most_Å_from_+4_to_+3": ["N7–Ga8 2.640 → 2.183", "N7–W1 2.175 → 2.478", "Ga6–N2 2.037 → 1.955", "Ga7–N3 2.030 → 1.954", "N2–W1 1.917 → 1.983", "N3–W1 1.925 → 1.984"], "columns": "atom | place at x = 0, in Å from the defect's middle | move to x = 1, in Å | moments at x = 0 and 1, in μB | Bader charges likewise", "nearest_atoms": ["W1 | -0.70 0.40 -0.91 | -0.04 0.03 0.07 | 0.00 0.82 | 2.15 1.89", "Ga1 | 0.70 -0.40 0.91 | -0.01 0.01 -0.01 | 0.00 -0.01 | 1.25 1.15", "N1 | -0.84 0.48 1.62 | -0.02 0.01 0.03 | 0.00 -0.01 | -1.65 -1.64", "N3 | 0.89 1.48 -1.03 | 0.04 -0.01 -0.07 | 0.00 0.04 | -1.60 -1.63", "N4 | 0.76 -2.21 1.59 | 0.00 0.00 0.01 | 0.00 0.00 | -1.69 -1.70", "N5 | 2.30 0.45 1.59 | 0.00 0.00 0.01 | 0.00 0.00 | -1.69 -1.69", "N6 | -2.42 1.39 -0.93 | -0.03 0.02 -0.01 | 0.00 0.00 | -1.61 -1.63", "N7 | -0.78 0.45 -3.08 | -0.01 0.01 -0.24 | 0.00 0.00 | -1.68 -1.70", "Ga2 | 2.55 0.52 -0.48 | -0.03 0.00 -0.02 | 0.00 0.01 | 1.66 1.66", "Ga3 | 0.82 -2.47 -0.48 | -0.01 0.02 -0.02 | 0.00 0.01 | 1.66 1.66", "Ga4 | 0.74 1.59 2.42 | -0.01 -0.01 0.00 | 0.00 0.01 | 1.65 1.64", "Ga5 | -1.01 -1.43 2.41 | 0.00 0.01 0.00 | 0.00 0.01 | 1.65 1.64", "Ga6 | -0.83 -1.50 -3.07 | 0.01 0.00 0.01 | 0.00 0.02 | 1.70 1.70", "Ga7 | 0.89 1.48 -3.06 | 0.00 -0.01 0.00 | 0.00 0.02 | 1.70 1.70", "Ga8 | -0.81 0.47 -5.72 | 0.00 0.00 0.22 | 0.00 0.00 | 1.65 1.68"]}, "curves_in_HSE06": {"columns": "x | Q in u½Å | the cell's energy in eV above its own minimum, of W_i(+4) | of W_i(+3). Brackets mark a point that the curve leaves out, as one charge's electrons are changing their state there or before it, and a dash one that wasn't obtained.", "points": ["-1.55 | -4.03 | 2.662 | (4.450)", "-1.23 | -3.20 | 1.455 | 3.238", "-0.89 | -2.31 | 0.654 | 2.125", "-0.51 | -1.33 | 0.186 | 1.275", "0.00 | 0.00 | 0.000 | 0.545", "0.25 | 0.65 | 0.035 | 0.313", "0.50 | 1.30 | 0.131 | 0.145", "0.75 | 1.95 | 0.284 | 0.039", "1.00 | 2.60 | 0.496 | 0.000", "1.48 | 3.86 | 1.158 | 0.206", "1.79 | 4.66 | 1.890 | 0.674", "2.06 | 5.35 | 2.910 | 1.480", "2.29 | 5.96 | 4.292 | 2.692"]}, "host_crystal": {"primitive_cell_Å": ["3.1839 0.0000 0.0000", "-1.5920 2.7574 0.0000", "0.0000 0.0000 5.1846"], "supercell_matrix": [[3, -1, 1], [-2, -3, 2], [1, -2, -2]], "nearest_image_Å": 12.6, "means_over_directions_in_r²SCAN": {"optical_permittivity": 5.43, "static_permittivity": 9.95, "mean_longitudinal_optical_phonon_meV": 91}, "masses_of_one_band_and_valley_in_HSE06": {"electron": {"density_of_states": 0.2, "harmonic_mean": 0.2}, "hole": {"density_of_states": 1.4, "harmonic_mean": 0.51}}}, "notes_on_the_results": {"notes_with_values_in_HSE06_unless_they_name_another_method": ["This W_i(+4) lies 0.16 eV above the lowest that was found at that charge, and so is metastable.", "In W_i(+4) the added W has taken a site of Ga, and the atom between the sites is the Ga that it ousted.", "In W_i(+3) the added W has taken a site of Ga, and the atom between the sites is the Ga that it ousted.", "In r²SCAN an atom ended over 0.25 Å from its start, so the values are for another structure than HSE06's."]}, "run_times": ["HSE06 relaxation and search for lower electronic states in our DFT code, 4 runs (157 atoms): 23 to 43 s each on one H100.", "HSE06 in our DFT code: both charges' relaxations, the points of both curves, and the searches for lower electronic states (157 atoms): 196 s on one H100.", "HSE06 relaxation of the perfect supercell, and band edges in the primitive cell, in our DFT code (156 atoms): 19 s on one H200.", "HSE06 electron–phonon couplings with the band edges in our DFT code (157 atoms): 129 s on one H100.", "DD-r²SCAN in our DFT code: both charges' relaxations, the points of both curves, and the searches for lower electronic states (157 atoms): 286 s on one H100.", "DD-r²SCAN relaxation of the perfect supercell, and band edges in the primitive cell, in our DFT code (156 atoms): 17 s on one H200.", "HISS in our DFT code: both charges' relaxations, the points of both curves, and the searches for lower electronic states (157 atoms): 296 s on one H100.", "HISS relaxation of the perfect supercell, and band edges in the primitive cell, in our DFT code (156 atoms): 28 s on one H200.", "r²SCAN in our DFT code: both charges' relaxations, the points of both curves, and the searches for lower electronic states (157 atoms): 666 s on 32 vCPUs (AMD EPYC).", "r²SCAN relaxation of the perfect supercell, and band edges in the primitive cell, in our DFT code (156 atoms): 12 s on one H200."]}